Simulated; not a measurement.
{"formula": "Zr4CoGa", "space_group": "P4/mcc", "property": "relaxed structure and formation energy", "method": {"name": "r²SCAN", "program": "dft", "known_error": "On magnetic metals in our tests, it missed measured formation enthalpies by 0.08 eV per atom and volumes by 2% on average. Its competing phases and elements may have used any of our builds. Put on one zero, their energies agreed within 0.13 meV per atom in nine of ten, but about one magnetic run in fifty ended in another state."}, "notes": ["A learned potential took the relaxation's first steps, and DFT finished it. No distortion of lower symmetry was looked for, except any that an order of spins or orbitals brings, so the crystal may be unstable against one.", "The hull is built from a list of measured and predicted phases of these elements, in the same method. Most of those were relaxed by a learned potential and then loosely by DFT, which in a few left the potential's cell as it was.", "In our tests the cohesive energies of 22 transition metals missed by 0.4 eV per atom on average, and a compound carries its elements' errors in proportion.", "The states at the Fermi level are averaged over about 0.1 eV.", "The formation energy is relative to ω-Zr (lower in r²SCAN than its usual form), ferromagnetic fcc Co (lower in r²SCAN than its usual form) and α-Ga.", "Our list of phases has no other structure of this formula, so none was compared.", "r²SCAN puts the magnetic metals Cr, Fe and Co too low in energy beside many of their compounds, so one that has been made can seem unstable, most of all where that element is among its competing phases. In our tests, the formation energies of CoSb, Co₂P, Zr₂Co, HfCo₂, FeGe, FeSi and Cr₃Si lay about 0.1 to 0.2 eV per atom above measured ones, but those of Pt's alloys with Cr or Fe (CrPt₃, FePt, FePt₃ and Fe₃Pt) lay about as far below.", "r²SCAN can give a metal moments that are too large, or that the real one lacks, and can choose the wrong order."], "caution": "Some of these results are doubtful; see the notes after them.", "values": {"formation_energy_eV_per_atom": -0.32, "energy_above_hull_meV_per_atom": 51, "cohesive_energy_eV_per_atom": 5.37, "band_gap_eV": 0.0, "states_at_fermi_level_per_eV_per_atom": 1.02, "unenhanced_sommerfeld_coefficient_mJ_per_K2_per_mol_of_atoms": 2.4, "density_g_per_cm3": 7.02, "volume_Å3_per_atom": 19.47, "magnetic_order": "antiferromagnetic", "kind_of_order_is_decided_in_this_method": true, "net_moment_μB_per_formula_unit": 0.0, "dimensions_of_bonding": 3, "is_polar": false, "nearest_neighbours_Å": {"Ga–Ga": 2.72, "Zr–Co": 2.72}, "neighbours": {"Zr": "2 Co at 2.72 Å, 2 Ga at 2.89 Å and 11 Zr at 3.02 to 3.61 Å", "Co": "8 Zr at 2.72 Å and 2 Co at 2.72 Å", "Ga": "2 Ga at 2.72 Å and 8 Zr at 2.89 Å"}, "lowest_mixture_of_other_formulas": [{"formula": "Zr2Ga", "space_group": "I4/mcm", "share_of_atoms": 0.5, "formation_energy_eV_per_atom": -0.53, "structure_is_from": "the Materials Project"}, {"formula": "ZrCo", "space_group": "Pm-3m", "share_of_atoms": 0.333, "formation_energy_eV_per_atom": -0.318, "structure_is_from": "the Materials Project"}, {"formula": "Zr", "share_of_atoms": 0.167}], "energy_above_that_mixture_meV_per_atom": 51}, "structure": {"cell": {"a": 6.548, "c": 5.45}, "sites": [["Zr", "8m", 0.1512, 0.3256, 0], ["Co", "2a", 0, 0, 0.25], ["Ga", "2c", 0.5, 0.5, 0.25]], "relaxed_in": "r²SCAN", "before_relaxation": {"source": "a calculated one from the Alexandria database", "space_group": "P4/mcc", "cell": {"a": 6.573, "c": 5.445}, "sites": [["Zr", "8m", 0.1512, 0.3256, 0], ["Co", "2a", 0, 0, 0.25], ["Ga", "2c", 0.5, 0.5, 0.25]]}}, "notes_on_the_results": {"notes": ["In a separate calculation of its elastic constants at 0 K, a strain lowered the structure's energy, so it came out mechanically unstable. These values are for it undistorted.", "The relaxed crystal is itself among the listed phases, one from Alexandria."]}, "run_times": {"relaxation_and_ground_state": ["The learned potential PET-OMat, first guess at the structure, which DFT may not use (12 atoms): 10 s on 4 vCPUs (Intel Xeon).", "r²SCAN single point, 11 runs: from 7 s (12 atoms, 128 k-points, light settings) to 4.6 min (24 atoms, 192 k-points, spin-polarised) on 4 vCPUs, summing to 13 min.", "r²SCAN single point (24 atoms, 64 k-points, spin-polarised, light settings): 25 s on 16 vCPUs (AMD EPYC).", "r²SCAN relaxation (12 atoms, 160 k-points, spin-polarised, 5 steps): 47 s on 4 vCPUs (AMD EPYC).", "r²SCAN single point (12 atoms, 128 k-points, spin-polarised, light settings): 94 s on 4 vCPUs (Intel Xeon 6975P-C).", "r²SCAN single point with band energies (24 atoms, 192 k-points, bands at 58 k-points, spin-polarised): 4.6 min on 4 vCPUs (Intel Xeon Platinum 8488C).", "Together these used 87 vCPU-minutes."]}}